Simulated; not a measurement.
{"formula": "RbCdBr3", "space_group": "Pnma", "property": "large polarons", "method": {"name": "r²SCAN+rVV10, by Fröhlich's model and Feynman's solution of it, from the band masses, the Born charges and the vibrations at Γ, with the response to a field in r²SCAN", "program": "dft", "known_error": "In our tests on six simple semiconductors and halides, the electrons' coupling lay within 20% of the value that follows from measurements in five (listed by Devreese, arXiv:cond-mat/0004497) and was half of it in CuCl (whose measured phonon we took from memory), and holes, edges of d or f bands and compounds of Pb, Bi or Po weren't tested."}, "notes": ["Spin–orbit coupling is left out. Where an edge is made of the levels of Br, other than s levels, it can change that carrier's mass severalfold, and the other values change with the mass.", "Masses are in electron masses, at the polar phonons' energy from each band edge, and α is the Fröhlich coupling. The model leaves out short-range forces, which can trap a carrier whatever its α.", "Here k is in the reciprocal vectors of the cell that is given.", "The remaining notes are on the crystal's structure and ground state.", "The gap of a halide in r²SCAN+rVV10 is typically 25 to 35% too narrow, by our tests."], "caution": "The crystal's structure or ground state is in some doubt; see the notes after the results.", "structure": {"cell": {"a": 9.397, "b": 4.197, "c": 15.585}, "sites": [["Rb", "4c", 0.0719, 0.25, 0.1733], ["Cd", "4c", 0.3358, 0.25, 0.9433], ["Br", "4c", 0.2133, 0.25, 0.7893], ["Br", "4c", 0.3324, 0.25, 0.5047], ["Br", "4c", 0.4722, 0.25, 0.1031]], "relaxed_in": "r²SCAN+rVV10", "starting_structure": "a calculated one from the Materials Project"}, "values": {"electron_frohlich_coupling": 2.55, "electron_polaron_binding_meV": 46, "electron_polaron_mass_m_e": 0.57, "hole_frohlich_coupling": null, "hole_polaron_binding_meV": null, "hole_polaron_mass_m_e": null, "mean_longitudinal_polar_phonon_meV": 17}, "ground_state": {"method": "r²SCAN+rVV10", "program": "dft", "energy_above_hull_meV_per_atom": 0, "magnetic_order": "none"}, "notes_on_the_results": {"notes": ["ε∞ is 3.41 and ε₀ is 7.31, and 1/ε∞ − 1/ε₀, as a mean over directions, is 0.155. The longitudinal polar modes that screen most lie between 12 and 23 meV.", "Electrons, at Γ: the conductivity mass is 0.34, and α uses ⟨√m⟩² = 0.34. Summed over the polar modes, α is 2.55, and with a mean phonon of 17 meV the length √(ħ/2mω) is 25.3 Å. The polaron is bound by 46.2 meV, and its mass is 0.57.", "Holes, at a point near k = (0, 0.17, 0.5): the conductivity mass is 1.7, and α uses ⟨√m⟩² = 2.0, over 2 bands. Summed over the polar modes, α is 6.02, and with a mean phonon of 18 meV the length √(ħ/2mω) is 10.5 Å. The polaron is bound by 118 meV, and its mass is 65. With the band's anisotropy, the coupling is taken to add to the polaron's mass as α = 8.23 would in a round band. The bands' mixing, which is left out, would make the polaron heavier. By direction and band, the masses run from about 0.81 to 32 or more, so one mass stands for them only roughly. The polaron's binding and mass are unsure, since so strongly coupled a carrier may well trap itself and hop, which a large polaron's model doesn't describe. None of these numbers for the holes counts as a value, since in r²SCAN+rVV10 another valley at a point near k = (0.34, 0.06, 0.08), or a flat stretch of the band, lies within 0.05 eV of their edge, and the model leaves that out.", "The remaining notes are on the crystal's structure and ground state.", "Learned potentials relaxed some other structures of this formula and put them higher, and DFT didn't calculate them, so one may still be lower."]}, "run_times": {"this_property": ["r²SCAN+rVV10 finite-difference Γ-point phonons with their ground state (20 atoms, 16 k-points): 2.0 min on 16 vCPUs (Intel Xeon).", "r²SCAN DFPT permittivity and Born charges with their ground state (20 atoms, 16 k-points, further k-points of its own for the field's response): 24 s on 16 vCPUs (AMD EPYC).", "r²SCAN+rVV10 single point with band energies, 4 runs (20 atoms, 16 k-points): from 12 s (bands at 20 k-points) to 41 s (bands at 99 k-points) on 16 vCPUs (Intel Xeon), summing to 92 s.", "r²SCAN+rVV10 single point with band energies, 2 runs (20 atoms, 16 k-points): 25 s (bands at 1 k-point) and 25 s (bands at 7 k-points) on 4 vCPUs (Intel Xeon).", "Together these used 67 vCPU-minutes."]}}